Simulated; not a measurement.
{"formula": "Zr4RuPd", "space_group": "Cmmm", "property": "optical response and colour of a metal", "method": {"name": "r²SCAN", "program": "dft", "known_error": "In our tests on 21 metals, its reflectance near 633 nm missed the measured one by 4 percentage points in the median, but by 19 to 28 in copper, TiN and AuAl₂, and in an earlier test by 38 in VN."}, "notes": ["The spectrum is that of independent particles, without local fields or spin–orbit coupling. The free electrons' damping isn't calculated, but taken as 0.1 eV. The transitions between bands are smeared by 0.1 eV, and their lifetimes, which would smooth peaks and dips, are left out.", "A reflectance is a flat surface's at normal incidence, and the colour is that of its mirror reflection in daylight. They and ε are means over polarisations. The film is free-standing and has that mean ε, and the sunlight is AM1.5G. The sphere is far smaller than the wavelength, and a value for a range is a mean over photon energy.", "The lowest plasmon is taken as the first energy at which ε₁ rises through zero with an ε₂ under 2, or under 5 if that zero is sharp. The strongest peak of energy loss can lie far higher. Over 8 eV ε₁ often grazes zero, so the plasmon can be many eV wide, and another zero could have counted. Its energy hasn't been tested against measurement."], "structure": {"cell": {"a": 4.683, "b": 10.728, "c": 4.665}, "sites": [["Zr", "4i", 0, 0.3445, 0], ["Zr", "4j", 0, 0.1527, 0.5], ["Ru", "2a", 0, 0, 0], ["Pd", "2c", 0.5, 0, 0.5]], "relaxed_in": "r²SCAN", "starting_structure": "a calculated one from the Open Quantum Materials Database"}, "values": {"unscreened_plasma_energy_of_free_electrons_eV": 3.74, "least_unscreened_plasma_energy_over_polarisations_eV": 3.08, "polarisation_of_plasmon_and_onset": "along c", "lowest_plasmon_eV": 13.08, "interband_onset_eV": null, "reflectance_percent": {"450 nm": 55, "550 nm": 59, "633 nm": 60, "650 nm": 60}, "permittivity_at_633_nm": {"ε1": -1.6, "ε2": 28}, "interband_ε2": {"0.5 eV": 82, "0.75 eV": 60, "1 eV": 35, "1.25 eV": 29, "1.5 eV": 32, "2 eV": 27, "3 eV": 18, "5 eV": 12}, "plasmonic_quality_−ε1/ε2_at_633_nm": 0.06, "colour_CIELAB": {"L*": 81, "a*": 0, "b*": 3, "C*": 3}, "sunlight_absorbed_by_an_opaque_piece_percent": 39, "daylight_through_a_10_nm_film_percent": 18, "width_of_hyperbolic_range_eV": 0.0, "absorption_of_a_small_sphere_in_water_um2_per_um3": {"400 to 700 nm": 12, "700 to 1350 nm": 4.4}, "mean_interband_ε2_from_800_to_2500_nm": 44}, "ground_state": {"method": "r²SCAN", "program": "dft", "energy_above_hull_meV_per_atom": 38, "magnetic_order": "none"}, "notes_on_the_results": {"notes": ["The free electrons' plasma energy is 3.74 eV (3.9 along a, 3.1 along b and 4.2 along c). The plasmon is given for light polarised along c, where the crystal conducts best. That polarisation's ε₁ first rises through zero at 1.15 eV, but with an ε₂ of 27 that is too damped to count as a plasmon. The lowest zero that is sharp, or has little loss, is the plasmon at 13.08 eV.", "For light polarised along c, the ε₂ of the transitions between bands is already over 1 at 0.3 eV, the lowest energy that is looked at, so no onset is given. A clear window, in which it stays under 1 just above the plasmon, is looked for only where the plasmon lies under 5 eV.", "At 633 nm, by axis, ε is 1.8 + 27i along a, −6.4 + 32i along b and −0.23 + 26i along c. Depending on the polarisation, it reflects 57% along a, 65% along b and 58% along c, a contrast of 7 points by the unrounded values.", "The absorption of a small sphere of it in water has no strong, clear peak between 0.5 and 5 eV, but rises to 46 μm² per μm³ by 5 eV. The sphere's plasmon needs ε₁ near −3.5 and a small ε₂.", "From 1.16 eV to 2.26 eV, ε₁ is negative for one polarisation and positive for another, and that is the widest of several such stretches. But to count as hyperbolic it has to be larger in size than ε₂ in both, and no such range is 0.05 eV wide. Within that stretch it comes nearest at 1.44 eV, where ε is −3.2 + 30i along a, 5.6 + 31i along b and 9.2 + 38i along c."]}, "run_times": {"this_property": ["r²SCAN single point with independent-particle optics (6 atoms, 504 k-points, 252-point k-mesh for the optics, 107 bands, k·p interpolation between the k-points): 67 s on 4 vCPUs (Intel Xeon)."]}}